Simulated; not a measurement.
{"material": "amorphous Er₀.₆La₀.₄O₁.₅ on 4H-SiC", "family": "amorphous insulators on GaN and silicon carbide", "design": {"channel": "4H-SiC", "host": "Er", "guest": "La", "share": 0.4, "nitrogen": 0}, "what": "one cell of amorphous Er₀.₆La₀.₄O₁.₅", "formula": "Er23La15O57", "method": "Quenched from the melt with the learned potential PET-MAD, which also gave the vibrations, and relaxed with its cell in r²SCAN (our DFT code). The gap with vibrations is from one snapshot, so its difference from the gap at rest is noisy. A gap is at Γ. It passes over one filled level for every 20 anions, and up to as many empty ones that are spread over fewer than ten atoms. The optical permittivity is from r²SCAN in VASP.", "check_against_measurements": {"summary": "Barriers for holes were compared with 18 photoemission values from three groups, mostly of simple oxides on GaN. A change of insulator within one group's values was 0.63 eV off, against 1.03 eV for predicting no change, but among the metal oxides alone it was hardly better than predicting no change. Barriers for electrons failed the same check (1.6 eV off, no better than no change), and oxynitrides, the interface's own dipole and the other properties are unchecked.", "properties": {"barrier for holes": {"bar": "missed, with an error in a change of 0.63 eV, where 0.5 was allowed and predicting no change gives 1.03", "least_change_taken_as_resolved": "0.65 eV"}}, "failed": {"barrier for electrons": "an error in a change of 1.63 eV, against a bar of 0.50 and 1.60 for predicting no change"}}, "known_limit": "Against 12 measured cases on GaN and SiC, ten of this method's conduction edges were within about 0.8 eV, as often high as low. MgO's was about 3 eV too low, and that of an oxide of Al and Ti 1.5 eV too high. So a change in the barrier for electrons between insulators was no better than predicting none. Where our DFT code holds a lanthanide's 4f shell in the core, it uses pslibrary's PAW files with an added f projector. That projector was set by agreement with VASP, so a repeat in VASP isn't wholly independent.", "caveats": ["The learned potential treated Er as Y. DFT has Er with its 4f shell in the core, so the edges leave out any 4f levels.", "By our own rule, a cell is partly crystallised if its cations' strongest Bragg peak is over half a perfect crystal's. Glassy ones have 0.15 to 0.4 of it, and some lie between.", "The hybrid's gaps of these glasses can miss those of real films by about 2 eV either way. Silica's is 9.9 eV against a measured 8.9 (Afanas'ev and Stesmans, 2000), and MgO's barriers on GaN are 2.3 eV for holes and 0.1 for electrons, against a measured 1.2 and 2.8 (Supardan and colleagues, 2019)."], "quench_ps": 13.8, "partly_crystallised": false, "density_g_cm3": 7.464, "optical_permittivity_zz": 3.955, "gap_ev": {"r2scan": 3.752, "hse06": 4.741, "dielectric_dependent_pbe0": 5.501, "dielectric_dependent_pbe0_with_vibrations": 5.255}, "cations": {"Er": {"anions_around": 5.87, "median_bond_angstrom": 2.249}, "La": {"anions_around": 6.333, "median_bond_angstrom": 2.433}}, "largest_force_left_ev_angstrom": 0.019, "structure_from_learned_potential": {"lattice_angstrom": [[11.717, 0.0, 0.0], [0.0, 11.717, 0.0], [0.0, 0.0, 11.717]], "sites_fractional": [["O", 0.837, 0.1761, 0.2797], ["O", 0.1056, 0.1747, 0.2307], ["La", 0.3892, 0.3195, 0.7137], ["Er", 0.0853, 0.8897, 0.5983], ["Er", 0.704, 0.2579, 0.397], ["O", 0.6451, 0.9519, 0.1888], ["La", 0.651, 0.7169, 0.7849], ["O", 0.7181, 0.9009, 0.4414], ["Er", 0.8646, 0.6106, 0.0003], ["La", 0.977, 0.7696, 0.2782], ["Er", 0.1126, 0.7752, 0.9074], ["Er", 0.5474, 0.5671, 0.5268], ["O", 0.0331, 0.7065, 0.0658], ["O", 0.2123, 0.3417, 0.8139], ["Er", 0.6016, 0.8135, 0.309], ["La", 0.5856, 0.4015, 0.9979], ["La", 0.7381, 0.1176, 0.1231], ["O", 0.5216, 0.7202, 0.1561], ["O", 0.5853, 0.188, 0.2655], ["O", 0.1752, 0.5959, 0.8488], ["O", 0.2493, 0.1035, 0.029], ["La", 0.2919, 0.808, 0.3925], ["Er", 0.6529, 0.1348, 0.8592], ["O", 0.9164, 0.9483, 0.2148], ["O", 0.7835, 0.1331, 0.5081], ["Er", 0.9253, 0.1675, 0.6245], ["O", 0.7603, 0.8523, 0.6801], ["O", 0.8249, 0.3951, 0.3685], ["La", 0.7639, 0.4277, 0.7622], ["O", 0.2958, 0.598, 0.0952], ["O", 0.2489, 0.9721, 0.5221], ["Er", 0.1828, 0.0976, 0.3962], ["Er", 0.3887, 0.0531, 0.6099], ["La", 0.1531, 0.1319, 0.8581], ["La", 0.9645, 0.3196, 0.2312], ["O", 0.5363, 0.0136, 0.7438], ["Er", 0.0702, 0.4633, 0.7607], ["O", 0.4492, 0.9113, 0.3287], ["O", 0.2975, 0.8302, 0.9059], ["La", 0.0939, 0.0019, 0.1303], ["Er", 0.8851, 0.9323, 0.8229], ["Er", 0.7607, 0.5545, 0.2723], ["Er", 0.8741, 0.0149, 0.3849], ["O", 0.5744, 0.3083, 0.7955], ["O", 0.3085, 0.2158, 0.5502], ["O", 0.9078, 0.5014, 0.153], ["O", 0.788, 0.094, 0.736], ["O", 0.1447, 0.3822, 0.0763], ["O", 0.7628, 0.0016, 0.9613], ["O", 0.5812, 0.3899, 0.4673], ["O", 0.3748, 0.4862, 0.6133], ["O", 0.0476, 0.9613, 0.9414], ["O", 0.5037, 0.7061, 0.6514], ["Er", 0.6723, 0.01, 0.5991], ["Er", 0.9436, 0.4757, 0.4908], ["O", 0.3239, 0.1033, 0.7794], ["O", 0.6207, 0.4663, 0.1833], ["La", 0.444, 0.5384, 0.2281], ["O", 0.7829, 0.7145, 0.1677], ["O", 0.725, 0.2597, 0.9827], ["O", 0.337, 0.1429, 0.2846], ["O", 0.2201, 0.7476, 0.5723], ["La", 0.1146, 0.5518, 0.173], ["O", 0.4071, 0.6238, 0.4038], ["O", 0.0178, 0.0966, 0.4771], ["O", 0.0231, 0.8093, 0.7522], ["O", 0.0931, 0.5252, 0.5931], ["O", 0.3147, 0.3975, 0.2998], ["O", 0.8928, 0.6318, 0.4024], ["O", 0.5342, 0.1208, 0.5201], ["O", 0.1547, 0.9283, 0.3009], ["O", 0.9522, 0.8535, 0.4694], ["O", 0.8125, 0.772, 0.9139], ["O", 0.3976, 0.3608, 0.0532], ["Er", 0.4157, 0.7134, 0.0016], ["Er", 0.2783, 0.4668, 0.9557], ["O", 0.5257, 0.0803, 0.0112], ["O", 0.7309, 0.5814, 0.6358], ["O", 0.0672, 0.4277, 0.3608], ["Er", 0.2661, 0.2591, 0.1498], ["O", 0.6578, 0.6595, 0.4045], ["Er", 0.6959, 0.8396, 0.0472], ["Er", 0.7954, 0.7462, 0.5224], ["La", 0.323, 0.6629, 0.7119], ["Er", 0.4232, 0.9823, 0.8951], ["O", 0.5469, 0.8272, 0.9277], ["O", 0.1587, 0.6669, 0.3256], ["O", 0.697, 0.5486, 0.9082], ["O", 0.927, 0.3545, 0.6524], ["Er", 0.4787, 0.049, 0.2035], ["O", 0.9205, 0.4988, 0.8583], ["O", 0.4276, 0.566, 0.8872], ["La", 0.4351, 0.2693, 0.4059], ["La", 0.2306, 0.5185, 0.4543], ["O", 0.0335, 0.0492, 0.7177]]}, "structure_after_r2scan": {"lattice_angstrom": [[11.644, -0.161, -0.754], [-0.161, 11.23, 0.26], [-0.754, 0.26, 11.698]], "sites_fractional": [["O", 0.7913, 0.1869, 0.2587], ["O", 0.0786, 0.2021, 0.1917], ["La", 0.4245, 0.278, 0.7512], ["Er", 0.0854, 0.9, 0.6187], ["Er", 0.704, 0.2984, 0.3704], ["O", 0.5278, 0.9292, 0.0873], ["La", 0.6496, 0.7071, 0.7854], ["O", 0.6962, 0.9018, 0.441], ["Er", 0.9006, 0.6202, 0.0036], ["La", 0.988, 0.7867, 0.2945], ["Er", 0.1521, 0.7729, 0.9195], ["Er", 0.5504, 0.5498, 0.5308], ["O", 0.0712, 0.7041, 0.0617], ["O", 0.2396, 0.3466, 0.8293], ["Er", 0.5988, 0.8289, 0.2869], ["La", 0.6183, 0.4019, 0.9993], ["La", 0.6405, 0.1146, 0.1226], ["O", 0.6031, 0.6897, 0.1528], ["O", 0.5081, 0.1088, 0.2438], ["O", 0.2092, 0.6103, 0.86], ["O", 0.282, 0.1182, 0.0347], ["La", 0.3384, 0.789, 0.4372], ["Er", 0.6881, 0.1497, 0.847], ["O", 0.7413, 0.9403, 0.2143], ["O", 0.7451, 0.1429, 0.4925], ["Er", 0.92, 0.1828, 0.6021], ["O", 0.7517, 0.8507, 0.677], ["O", 0.8431, 0.4131, 0.3965], ["La", 0.7993, 0.4347, 0.7634], ["O", 0.3382, 0.6011, 0.1152], ["O", 0.2024, 0.9661, 0.4897], ["Er", 0.12, 0.0863, 0.3572], ["Er", 0.3494, 0.0114, 0.6239], ["La", 0.1634, 0.1349, 0.8649], ["La", 0.9479, 0.3333, 0.2487], ["O", 0.5431, 0.0472, 0.7353], ["Er", 0.0998, 0.4697, 0.7727], ["O", 0.4153, 0.8344, 0.2752], ["O", 0.3155, 0.8639, 0.98], ["La", 0.9253, 0.0891, 0.081], ["Er", 0.8849, 0.9285, 0.818], ["Er", 0.7678, 0.5821, 0.264], ["Er", 0.8339, 0.0237, 0.373], ["O", 0.6254, 0.3288, 0.7885], ["O", 0.3401, 0.211, 0.5661], ["O", 0.9207, 0.5152, 0.167], ["O", 0.803, 0.0983, 0.725], ["O", 0.1721, 0.4106, 0.0741], ["O", 0.761, 0.0048, 0.9654], ["O", 0.557, 0.3748, 0.4328], ["O", 0.4197, 0.462, 0.6398], ["O", 0.0158, 0.0187, 0.9443], ["O", 0.4954, 0.7062, 0.6142], ["Er", 0.6543, 0.0011, 0.5942], ["Er", 0.9885, 0.4991, 0.4961], ["O", 0.3195, 0.0819, 0.7868], ["O", 0.6625, 0.422, 0.2095], ["La", 0.473, 0.4886, 0.2517], ["O", 0.837, 0.7253, 0.155], ["O", 0.7758, 0.2511, 0.0006], ["O", 0.2828, 0.0885, 0.2808], ["O", 0.2728, 0.8338, 0.6781], ["La", 0.1633, 0.568, 0.1983], ["O", 0.3863, 0.5774, 0.4103], ["O", 0.9835, 0.1617, 0.4389], ["O", 0.0282, 0.8233, 0.7766], ["O", 0.1548, 0.537, 0.6118], ["O", 0.3249, 0.3461, 0.309], ["O", 0.895, 0.6491, 0.4153], ["O", 0.4722, 0.9888, 0.5055], ["O", 0.9843, 0.9882, 0.2637], ["O", 0.9368, 0.8776, 0.4872], ["O", 0.8141, 0.7781, 0.9157], ["O", 0.4325, 0.3663, 0.0862], ["Er", 0.4504, 0.7267, 0.0303], ["Er", 0.3103, 0.4707, 0.9766], ["O", 0.5332, 0.1603, 0.9399], ["O", 0.7255, 0.5858, 0.6347], ["O", 0.0902, 0.4416, 0.3741], ["Er", 0.2543, 0.253, 0.1549], ["O", 0.6486, 0.6576, 0.3912], ["Er", 0.711, 0.8361, 0.0501], ["Er", 0.7856, 0.749, 0.5228], ["La", 0.3426, 0.6397, 0.7187], ["Er", 0.4554, 0.9857, 0.8982], ["O", 0.5526, 0.8163, 0.9017], ["O", 0.169, 0.7211, 0.3371], ["O", 0.7305, 0.5406, 0.914], ["O", 0.9602, 0.3691, 0.653], ["Er", 0.3674, 0.9871, 0.1579], ["O", 0.959, 0.5192, 0.8603], ["O", 0.458, 0.5729, 0.9061], ["La", 0.4395, 0.1742, 0.4016], ["La", 0.276, 0.4165, 0.4847], ["O", 0.0463, 0.0653, 0.6889]]}, "run_times": ["r²SCAN and HSE06 on the channel's crystal in our DFT code (8 atoms): 8 s on 16 vCPUs (Intel Xeon).", "melt, quench and vibrations of the glass with PET-MAD, 6 runs (95 atoms): 1,516 to 1,742 s each on 4 vCPUs (AMD EPYC).", "r²SCAN relaxation of the glass in our DFT code, 6 runs (95 atoms): 236 to 958 s each on 16 vCPUs (Intel Xeon).", "levels of the glass in our DFT code, once with HSE06 and twice with dielectric-dependent PBE0, 6 runs (95 atoms): 348 to 632 s each on 16 vCPUs (Intel Xeon).", "melt and quench of the insulator on the channel with PET-MAD, 10 runs (270 atoms): 1,039 to 1,604 s each on 16 vCPUs (AMD EPYC).", "r²SCAN relaxation of the stack in our DFT code, 10 runs (366 atoms): 341 to 584 s each on 16 vCPUs (Intel Xeon)."]}